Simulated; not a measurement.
{"subject": "Segregation of Si in place of Cu to the metastable form of the Σ5 (310)[001] symmetric tilt boundary of CuAl2 (θ phase)", "series": ["Guests in place of Cu at the metastable form of the Σ5 (310)[001] symmetric tilt boundary of CuAl2 (θ phase), in which the guest changes", "Si in place of Cu at the grain boundaries of CuAl2 (θ phase), in which the boundary changes"], "method": "Plane-wave PAW r²SCAN, at a cutoff of 450 eV, with no spin–orbit coupling, zero-point energy or entropy. The periodic cell has 168 sites and one guest for every 0.91 nm² of the boundary, 9.6 Å from its images. Its size is fixed, and its second boundary, whose atoms are held, is 13.4 Å away. The learned potential PET-MAD proposed forms at the boundary from 29 starts. r²SCAN relaxed 7 of those forms, mostly the likeliest to be lowest. The perfect crystal, in a cell of 96 sites, was searched likewise. Throughout, the perfect crystal included, the guest replaces one Cu atom. It may prefer another sort of site, which isn't compared here. A guest beside a vacancy wasn't tried, and a large one may lie lower there. Relaxations ran to 0.015 eV/Å, looser than the program's default, on 4 k-points with a Gaussian smearing of 0.25 eV. Each energy is a single point on 23 k-points, at a smearing of 0.15 eV, with a search for lower electronic states, extrapolated to no smearing. In those the program solves a few k-points and interpolates to the rest, which isn't its default, and the search's trials take a coarser mesh. The other cells' meshes are about as dense. The other methods are such single points on r²SCAN's lowest structures, scaled to their own volume of CuAl2: PBEsol (360 eV, lengths × 1.0011) and RPBE (360 eV, lengths × 1.0199). Neighbours are an element's atoms up to 1.25 times as far as its nearest. A segregation energy is a form's energy less that of the guest's lowest form in the perfect crystal, so a negative one means that the boundary binds it. Whether the guest would dissolve or precipitate isn't tested.", "known_errors": "In our tests on 6 cases in conducting compounds, twice the area moved the lowest segregation energy by 0.03 eV on average (3% of the mean size, and at most 0.05 eV), and the change in the work of separation by 0.02 eV on average (2% of the mean size, and at most 0.03 eV). Harder searches on other potentials found a form over 0.05 eV lower, in the bulk or at the boundary, in 1 of 20 random cases, and on the faces in 1 of 20. The wider cells were of NiAl, RuAl and TiN, the searches were in those, ZrN and TaN, and neither had a silicide or an antisite.", "lab_check": "Too few measurements could be compared to pass or fail our segregation energies in conducting compounds. Against the only one, a loosely measured free energy in NiAl, r²SCAN bound the guest too strongly, by 438% of the measured size.", "clean_boundary": {"method": "r²SCAN", "crystal": "θ phase", "sigma": 5, "disorientation_deg": 36.87, "energy_J_m2": 0.562, "excess_volume_A": 0.13, "work_of_separation_J_m2": 2.14, "roomiest_hole_radius_A": 2.15, "roomiest_hole_radius_in_the_bulk_A": 1.85, "repeat_in_coincidence_cells": 1, "found_by": "A search of 3,098 trials on interatomic potentials, ranked by the learned PET-MAD, varied the grains' slide, the boundary's number of atoms and its repeat, at the crystal's composition. r²SCAN relaxed the lowest candidates, and this is the lowest of those that ended soundly, or the simplest that ties with it. "}, "in_the_perfect_crystal": [{"form": "in place of Cu", "r²SCAN": {"site_without_the_guest": {"neighbours": "2 Cu at a mean 2.40 Å and 8 Al at a mean 2.56 Å", "Voronoi_volume_A3": 12.1}, "guest_to_neighbours_A": {"Cu": [2.35, 2.36], "Al": [2.64, 2.64, 2.64, 2.64, 2.64, 2.64, 2.64, 2.64]}, "guest_Voronoi_volume_A3": 13.0, "largest_move_of_the_host_A": 0.09, "guest_Bader_charge_e": -2.14}}], "at_the_boundary": [{"form": "in place of Cu, 0.8 Å from the plane (the roomiest site)", "such_places_per_nm2": 4.39, "r²SCAN": {"site_without_the_guest": {"neighbours": "2 Cu at a mean 2.40 Å and 8 Al at a mean 2.61 Å", "Voronoi_volume_A3": 13.3}, "guest_off_that_site_A": 0.39, "guest_to_neighbours_A": {"Cu": [2.3, 2.45], "Al": [2.53, 2.57, 2.6, 2.6, 2.68, 2.74]}, "guest_Voronoi_volume_A3": 14.9, "largest_move_of_the_host_A": 0.46, "guest_Bader_charge_e": -1.75, "segregation_energy_eV": -0.12}}, {"form": "in place of Cu, 1.3 Å from the plane (the tightest site)", "such_places_per_nm2": 4.39, "r²SCAN": {"site_without_the_guest": {"neighbours": "2 Cu at a mean 2.40 Å and 8 Al at a mean 2.57 Å", "Voronoi_volume_A3": 12.3}, "guest_to_neighbours_A": {"Cu": [2.31, 2.42], "Al": [2.48, 2.56, 2.58, 2.62, 2.67, 2.67, 2.72]}, "guest_Voronoi_volume_A3": 13.7, "largest_move_of_the_host_A": 0.46, "guest_Bader_charge_e": -1.98, "segregation_energy_eV": 0.05}}, {"form": "in place of Cu, 2.7 Å from the plane", "such_places_per_nm2": 4.39, "r²SCAN": {"site_without_the_guest": {"neighbours": "2 Cu at a mean 2.40 Å and 8 Al at a mean 2.58 Å", "Voronoi_volume_A3": 12.5}, "guest_to_neighbours_A": {"Cu": [2.32, 2.37], "Al": [2.59, 2.63, 2.65, 2.68, 2.69, 2.69, 2.75, 2.75]}, "guest_Voronoi_volume_A3": 13.5, "largest_move_of_the_host_A": 0.22, "guest_Bader_charge_e": -1.94, "segregation_energy_eV": 0.07}}, {"form": "in place of Cu, 3.0 Å from the plane", "such_places_per_nm2": 4.39, "r²SCAN": {"site_without_the_guest": {"neighbours": "2 Cu at a mean 2.40 Å and 8 Al at a mean 2.57 Å", "Voronoi_volume_A3": 12.3}, "guest_to_neighbours_A": {"Cu": [2.34, 2.37], "Al": [2.59, 2.6, 2.61, 2.61, 2.71, 2.72, 2.77, 2.92]}, "guest_Voronoi_volume_A3": 13.6, "largest_move_of_the_host_A": 0.39, "guest_Bader_charge_e": -1.9, "segregation_energy_eV": 0.08}}], "lowest_form": {"segregation_energy_eV": {"r²SCAN": -0.12, "PBEsol": -0.16, "RPBE": -0.1}, "agreement": "The methods agree on the sign. In r²SCAN, PBEsol and RPBE the boundary binds the guest. They span 0.06 eV, or 38% of the largest."}, "cohesion": {"method": "The cell is parted at the weakest cut that was found for the clean boundary (others may be as weak) by 13 Å of vacuum, with a dipole correction, and relaxed. The change in the work of separation is the guest's energy on the faces less that in its lowest form at the boundary (Rice and Wang's measure), so a positive one strengthens it and a negative one embrittles it. This is ideal brittle parting, with no plasticity, and it matters only as far as the guest gathers there. r²SCAN relaxed 3 of the potential's forms on the faces.", "lab_check": "Too few measurements could be compared to pass or fail our changes to cohesion in conducting compounds. r²SCAN had the right sign for 0 of 2 guests that mechanical tests find to strengthen NiAl's boundaries, or for 2 of 2 with the guest left where the cut finds it. No other compound was checked.", "with_the_guest_in_its_lowest_form_on_or_just_under_either_face": {"form": "in place of Cu, in the outermost plane of a face that ends in Al and Cu", "r²SCAN": {"site_without_the_guest": {"neighbours": "2 Cu at a mean 2.40 Å and 5 Al at a mean 2.50 Å"}, "guest_to_neighbours_A": {"Cu": [2.33, 2.38], "Al": [2.56, 2.62, 2.66, 2.72, 2.72]}, "largest_move_of_the_host_A": 0.24, "guest_Bader_charge_e": -1.38, "change_in_work_function_eV": -0.1, "segregation_energy_eV": -0.97}, "change_in_work_of_separation_eV_per_guest": {"r²SCAN": -0.86, "PBEsol": -0.66, "RPBE": -0.62}, "at_this_coverage": {"r²SCAN": {"J_m2": -0.15, "percent_of_the_clean_work": -7.1}}, "agreement": "The methods agree on the sign. In r²SCAN, PBEsol and RPBE it lowers the work of separation of the boundary. They span 0.24 eV, or 28% of the largest."}, "with_the_guest_left_where_that_cut_finds_it": "the same form"}, "structure": {"about": "The lowest form at the boundary, relaxed in r²SCAN, in Å, from the guest outwards. The boundary is normal to z.", "cell": [[9.599, 0.0, 0.0], [-2.4, 9.489, 0.0], [0.0, 0.0, 26.826]], "atoms": "Si 0.00 0.00 0.00; Cu -2.27 -0.37 -0.11; Cu 2.43 -0.33 -0.11; Al 1.33 1.06 -1.87; Al -1.17 1.80 1.40; Al 1.29 0.27 2.24; Al 1.18 -2.19 0.75; Al -1.12 -0.32 -2.41; Al -1.17 -1.53 1.96; Al 1.35 -2.16 -1.92; Al -1.18 -3.30 -0.17; Al 1.29 3.30 -0.60; Al -1.11 2.81 -2.27; Al -3.52 0.96 -1.81; Al -3.53 0.28 2.11; Cu 0.08 1.33 -3.97; Cu 0.06 1.92 3.72; Al 3.66 1.60 1.30; Al 1.26 3.43 2.08; Al -3.54 -2.20 0.81; Cu 0.03 -3.82 2.06; Al 1.26 -2.15 3.57; Al 3.62 -1.47 1.93; Al -1.13 -0.25 4.22; Al 3.67 -0.33 -2.36; Al -3.48 -2.09 -1.87; Al -1.12 4.33 0.26; Al 1.29 -0.87 -4.24; Al -1.11 -2.76 -3.55; Al 3.65 -3.03 -0.28; Cu -2.35 1.90 3.69; Cu -2.31 1.32 -3.97; Al -3.50 3.26 -0.62; Cu 4.82 -0.34 -0.09; Cu 2.47 1.91 3.71; Cu 0.09 -4.42 -1.98; Cu 2.50 1.34 -3.99; Cu -2.35 -3.85 2.08; Cu 2.47 -3.80 2.03; Al 3.68 2.82 -2.27; Al 1.29 3.58 -3.68; Al -3.57 3.43 2.07; Cu -2.32 -4.44 -2.00; Cu 2.49 -4.44 -1.98; Al -3.55 -2.12 3.58; Al -3.52 -0.89 -4.24; Al 1.27 0.39 5.43; Al 3.67 -0.27 4.22; Al -1.15 4.13 3.61; Al 3.69 4.28 0.28; Al -1.14 -3.55 4.28; Al -1.11 -0.22 -5.60; Al 3.70 -2.75 -3.56; Al 1.30 -4.10 -4.24; Cu 0.08 -1.88 5.75; Al -3.51 3.56 -3.68; Cu -4.74 1.89 3.69; Cu 0.09 -2.45 -5.80; Cu -4.72 1.32 -3.96; Al -1.11 2.99 -5.45; Al -3.54 0.39 5.42; Al -1.13 2.18 6.00; Cu -2.33 -1.87 5.76; Cu 4.83 -3.84 2.04; Al 1.29 1.57 -6.19; Al 1.28 3.50 5.36; Cu 2.47 -1.88 5.76; Al 3.64 4.11 3.62; Al 3.66 -3.54 4.25; Al 3.69 -0.22 -5.60; Cu -2.31 -2.46 -5.81; Cu 2.49 -2.45 -5.82; Al -3.52 -4.10 -4.23; Cu 4.90 -4.39 -1.96; Al 3.69 2.99 -5.46; Al -3.51 1.57 -6.18; Al -3.53 3.48 5.35; Al -1.11 -0.22 7.25; Al 3.67 2.18 6.00; Al 1.28 -4.13 6.01; Al 1.31 -0.82 -7.44; Al -1.11 -4.68 -6.06; Cu 4.88 -1.88 5.76; Cu 4.89 -2.45 -5.82; Al -3.52 -4.13 6.02; Al 1.30 1.56 7.84; Al -1.10 0.98 -8.00; Al 3.69 -0.22 7.25; Al -1.12 -3.46 7.36; Al 1.29 -1.65 7.98; Al -3.50 -0.82 -7.44; Cu 0.09 3.25 -7.67; Al -1.10 -2.12 -8.08; Al 3.69 -4.68 -6.06; Cu 0.09 3.79 7.62; Al 1.30 -4.00 -7.42; Cu -2.30 3.24 -7.66; Cu 2.50 3.24 -7.67; Al -3.50 1.56 7.84; Cu -2.31 3.80 7.61; Cu 2.49 3.80 7.62; Al -3.51 -1.65 7.98; Al 3.71 0.98 -8.01; Al 3.68 -3.46 7.36; Al -3.50 -4.00 -7.43; Al 3.70 -2.11 -8.08; Al 1.30 1.63 -9.20; Cu 0.11 -0.01 9.47; Al -1.11 2.20 9.18; Cu -4.70 3.24 -7.67; Cu -4.71 3.79 7.61; Cu -2.30 -0.01 9.47; Cu 0.11 -0.52 -9.74; Cu 2.49 -0.01 9.47; Al -3.49 1.63 -9.20; Cu -2.29 -0.51 -9.74; Al -1.09 -2.26 9.76; Cu 2.51 -0.51 -9.75; Al 3.70 2.20 9.18; Al 1.30 -4.06 9.20; Al 1.31 -2.73 -9.82; Al -1.09 -4.57 -9.16; Al -1.10 3.53 -9.85; Cu -4.69 -0.01 9.47; Al -3.50 -4.06 9.20; Al 3.71 -2.26 9.76; Al 1.30 4.07 9.87; Al -3.49 -2.73 -9.83; Al 3.70 -4.57 -9.17; Cu 4.91 -0.52 -9.74; Al 3.70 3.53 -9.85; Al -3.50 4.07 9.86; Al 1.31 1.63 11.05; Al 1.31 -1.51 11.16; Al -1.09 1.11 -11.29; Al -1.09 -2.03 -11.36; Al -1.09 0.34 11.63; Al -3.49 1.64 11.05; Al -3.49 -1.51 11.16; Al 1.31 2.87 -11.46; Al 3.71 1.11 -11.29; Cu 0.12 -3.78 11.46; Al -1.09 3.39 11.53; Al 3.71 -2.03 -11.36; Cu 0.09 -4.27 -11.38; Al 1.31 -0.21 -12.11; Al 3.70 0.34 11.63; Cu -2.30 -3.78 11.46; Al -3.49 2.87 -11.46; Cu 2.50 -3.78 11.46; Cu -2.27 -4.27 -11.38; Cu 2.53 -4.27 -11.38; Al 3.71 3.39 11.53; Al -3.49 -0.21 -12.11; Al -1.09 -1.99 12.77; Cu 4.92 -3.78 11.46; Cu 4.89 -4.27 -11.38; Al -1.09 3.59 -12.61; Cu 0.13 1.71 13.32; Al 3.71 -1.99 12.77; Al 1.31 -2.89 -13.12; Cu -2.31 1.71 13.32; Al 3.71 3.59 -12.61; Cu 2.49 1.71 13.32; Al 1.31 4.23 13.06; Al -3.49 -2.89 -13.12; Al -3.49 4.23 13.06; Cu -4.67 1.71 13.32"}, "run_times": ["relaxations with the learned potential PET-MAD, which propose the guest's sites, 3 runs (96 to 168 atoms): 66 to 306 s each on 16 vCPUs (AMD EPYC, Intel Xeon).", "r²SCAN relaxation, 20 runs (96 to 168 atoms): 78 to 690 s each on 8 vCPUs (AMD EPYC, Intel Xeon).", "r²SCAN single point, with a search for lower electronic states, in the DFT code, 2 runs (96 atoms): 289 to 375 s each on 8 vCPUs (AMD EPYC).", "PBEsol stresses of the perfect crystal, for its lattice, in the DFT code (6 atoms): 51 s on 16 vCPUs (AMD EPYC).", "PBEsol single point, with a search for lower electronic states, in the DFT code, 2 runs (96 atoms): 152 to 158 s each on 8 vCPUs (AMD EPYC).", "RPBE stresses of the perfect crystal, for its lattice, in the DFT code (6 atoms): 49 s on 16 vCPUs (AMD EPYC).", "RPBE single point, with a search for lower electronic states, in the DFT code, 2 runs (96 atoms): 117 to 138 s each on 8 vCPUs (AMD EPYC).", "r²SCAN single point, with a search for lower electronic states, in the DFT code, 7 runs (168 atoms): 29 to 39 s each on one H200.", "PBEsol single point, with a search for lower electronic states, in the DFT code, 3 runs (168 atoms): 21 to 24 s each on one H200.", "PBEsol single point, with a search for lower electronic states, in the DFT code (168 atoms): 19 s on one H100.", "RPBE single point, with a search for lower electronic states, in the DFT code, 2 runs (168 atoms): 22 s each on one H200.", "RPBE single point, with a search for lower electronic states, in the DFT code, 2 runs (168 atoms): 23 s each on one H100."]}